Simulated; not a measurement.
{"formula": "InTi4N3", "space_group": "P6_3/mmc", "property": "Bader charges", "method": {"name": "r²SCAN, with Bader's analysis of the density", "program": "our DFT code", "known_error": "In our tests on over 100 crystals, our DFT code's and VASP's mean charges of an element differed by 0.01 e in the median, and by about 0.3 e at most, in perchlorates, where our DFT code's match a calculation with all the electrons."}, "notes": ["Sites are numbered by element in the order of the structure's list, and are given only where an element's atoms differ by 0.05 e or more.", "A Bader charge is not an oxidation state: in a salt it's usually smaller, and in an alloy it also counts how the atoms share the space.", "Our own script averages the atoms' charges, and gives any maximum of the density on a bond between two like atoms of a non-metal or metalloid to those atoms.", "Electrons between the atoms, as in an electride, count as an atom's unless the density has a maximum there."], "values": {"mean_charges_e": {"In": -0.83, "Ti": 1.61, "N": -1.86}, "charges_of_unlike_sites_e": {"Ti1": 1.39, "Ti2": 1.82, "N1": -1.81, "N2": -1.89}, "mean_basin_volumes_Å3": {"In": 23.8, "Ti": 9.1, "N": 11.5}}, "structure": {"cell": {"a": 3.02, "c": 23.909}, "sites": [["In", "2c", "1/3", "2/3", 0.25], ["Ti", "4e", 0, 0, 0.1492], ["Ti", "4f", "1/3", "2/3", 0.0523], ["N", "2a", 0, 0, 0], ["N", "4f", "1/3", "2/3", 0.6026]], "relaxed_in": "r²SCAN", "starting_structure": "a calculated one, made by putting other elements into a structure from the Materials Project or the Crystallography Open Database and relaxing it with the learned potential PET-OMat"}, "ground_state": {"method": "r²SCAN", "program": "our DFT code", "energy_above_hull_meV_per_atom": 0, "magnetic_order": "none"}, "run_times": {"this_property": ["Our DFT code, r²SCAN single point with Bader charges (16 atoms, 768 k-points): 29 s on 4 vCPUs (AMD EPYC)."]}}